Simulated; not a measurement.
{"formula": "Co3SnN", "space_group": "Fd-3m", "property": "orbital make-up of the electronic states", "method": {"name": "r²SCAN, with Löwdin's projections of the states", "program": "our DFT code", "known_error": "In our tests on 61 crystals, our DFT code and VASP agreed within 0.05 eV on a centre and 1 point on a share nine times in ten, but another choice of orbitals often changes a share by 10 to 60% of itself, and typically moves a centre by 0.1 eV, or by 0.3 for an early metal's d and 0.7 for a metal's p."}, "notes": ["Our DFT code projects the states on free atoms' orbitals, made orthogonal by Löwdin's method, and our own script averages over energy, so counts and shares are approximate.", "A shell's centre is the mean energy of the middle 80% of its filled states, over all its element's atoms, and its marks are the means around their 10% and 90% points. Its count includes its share of the bonds, so a formally empty shell has one too.", "What a shell has below the lowest energy that is counted, as in the 2s bands of N, O and F, is left out, so its count can be short.", "Energies are from the Fermi level, and states are counted down to −12 eV, or −17 for Sn 5s. A shell may have gaps between its marks, so its centre is a mean and needn't be a level. Weight in a distant band can pull a mark far out, and the centre too.", "Densities of states are of both spins, and are converged to about 5%, except beside narrow peaks and in dips. Those at the Fermi level are averaged over about 0.1 eV, so beside a steep edge they take in its tail.", "The rest of the states lies in shells that aren't named, such as most elements' outer s, or in no orbital, as between the atoms. Most metals' empty p shells aren't projected on, so their neighbours' counts and shares take in part of that weight.", "These states are calculated without spin–orbit coupling, which would split Sn 5p.", "The remaining notes are on the crystal's structure and ground state.", "A non-collinear magnetic order, of which none was calculated, may be lower.", "r²SCAN can give a metal moments that are too large, or that the real one lacks, and can choose the wrong order.", "r²SCAN puts the magnetic metals Cr, Fe and Co too low in energy beside many of their compounds, so this crystal's energy above the hull may be too high."], "caution": "The crystal's structure or ground state is in some doubt; see the notes after the results.", "structure": {"origin_choice": 2, "cell": {"a": 9.965}, "sites": [["Co", "48f", 0.4364, 0.125, 0.125], ["Sn", "16c", 0, 0, 0], ["N", "16d", 0.5, 0.5, 0.5]], "relaxed_in": "r²SCAN", "starting_structure": "a calculated one from the Open Quantum Materials Database"}, "values": {"filled_shells": {"Co 3d": {"electrons_per_atom": 7.8, "centre_eV": -1.86, "lower_mark_eV": -4.6, "upper_mark_eV": -0.5}, "Sn 5s": {"electrons_per_atom": 1.5, "centre_eV": -7.93, "lower_mark_eV": -10.0, "upper_mark_eV": -3.6}, "Sn 5p": {"electrons_per_atom": 2.7, "centre_eV": -3.51, "lower_mark_eV": -6.7, "upper_mark_eV": -1.1}, "N 2p": {"electrons_per_atom": 4.2, "centre_eV": -7.02, "lower_mark_eV": -8.2, "upper_mark_eV": -4.2}}, "states_at_the_fermi_level_per_eV_per_atom": 0.38, "mean_states_per_eV_per_atom_in_ranges_from_the_fermi_level": {"−1.5 to 0 eV": 1.53, "−0.3 to 0 eV": 0.8, "0 to 0.3 eV": 0.16, "0 to 1.5 eV": 0.52}, "shares_at_the_fermi_level_percent": {"Co 3d": 85, "Sn 5p": 6, "N 2p": 5, "Sn 5s": 1, "the rest": 3}, "states_at_the_fermi_level_per_eV_per_atom_of_its_element": {"Co 3d": 0.53, "Sn 5s": 0.017, "Sn 5p": 0.12, "N 2p": 0.09}}, "ground_state": {"method": "r²SCAN", "program": "our DFT code", "energy_above_hull_meV_per_atom": 42, "magnetic_order": "antiferromagnetic"}, "notes_on_the_results": {"notes": ["Within 1.5 eV of the Fermi level the density of states, per eV and atom and averaged over about 0.1 eV, is highest (1.81) at −1.00 eV. It stays above half of that from −2.28 to −0.23 eV, which reaches beyond those 1.5 eV. Within 1.5 eV of the Fermi level it is lowest (0.11) at +0.20 eV.", "The remaining notes are on the crystal's structure and ground state.", "In its magnetic order, a distortion strains the crystal by up to 0.3% and shifts atoms by up to 0.01 Å, which is averaged out in the structure that is given."]}, "run_times": {"this_property": ["Our DFT code, r²SCAN single point with density of states (20 atoms, 7×7×7 k-mesh, 13×13×13 k-mesh for the density of states, spin-polarised): 14 min on 16 vCPUs (Intel Xeon)."]}}